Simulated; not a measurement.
{"property": "adsorption energy", "adsorbate": "N2O", "adsorbate_name": "nitrous oxide", "adsorbate_formula": "N2O", "surface": "Ru(0001), with a full layer of H in fcc hollows", "series": ["Adsorption of oxidants on Ru(0001), with a full layer of H in fcc hollows, changing the oxidant", "Adsorption of N2O on Ru(0001), changing how the surface is ended"], "definition": "The energy of the slab with one adsorbate, less those of the relaxed clean slab and the free adsorbate, so that a negative one means binding. It has no zero-point, thermal or spin–orbit term.", "method": "Plane-wave PAW DFT, with a dipole correction and Gaussian smearing of 0.2 eV, extrapolated to none. r²SCAN+rVV10 relaxed the slabs at a cutoff of 570 eV with a shifted 2×2 mesh, and their energies are single points with a shifted 3×3 mesh. rev-vdW-DF2 and vdW-DF2 each relaxed the lowest structure and its references again, with no search of its own (so a looser form may be lower in it) and with the slab scaled to its own lattice, at 510 eV (570 for vdW-DF2). The free adsorbate is in a box, at Γ with 0.01 eV of smearing. The DFT code's cutoffs are the middle of a smooth edge, and its single points have its search for lower electronic states. The slab's runs have no spin.", "slab": "The slab was cut from the bulk crystal, with 4 atomic layers. The lowest 2 are held at the bulk's places. Its cell has 64 Ru and 16 H, and one adsorbate on one side, which is 0.99 per nm².", "search": "The learned potential PET-MAD with D3 and another learned potential proposed poses from 208 starts and 24 further moves. DFT took a few steps in 10 trials, and went on to relax 3. The search was for the whole molecule, and didn't look for its reactions, whose products may lie much lower. Starts were put in contact, so a barrier may lie between the gas and a structure here.", "known_errors": "This sort of face wasn't checked against measurements. On others r²SCAN+rVV10 mostly bound small adsorbates too strongly, with mean errors of 23% for atoms, radicals and CO on bare metals, 31% for other molecules there and 41% on bare conducting compounds. Against the RPA on its own structures, on Cu, Ru, Mo and TiN, r²SCAN+rVV10 bound molecules more strongly by 0.42 eV on average (44%, in 38 cases), and atoms and radicals by 0.45 eV (12%, in 17). rev-vdW-DF2 did so by 21% and 13%. In 70 random cases, two searches that were at least as thorough as this one differed by over 0.05 eV in five (by up to 1.2 eV, or about 50%), and in a sixth only one of them found a minimum with the molecule whole. So a lower structure is missed in a few per cent or more. In 25 cases, 1.3 to 2 times the area moved the energy by 0.02 eV on average (1%), and 0.19 at most. On ten metallic faces two more held layers moved CO's and O's energies by 0.06 eV on average (2%), and by 0.13 at most.", "adsorption_energy_eV": {"r²SCAN+rVV10": -0.21, "rev-vdW-DF2": -0.16, "vdW-DF2": -0.17}, "agreement": "The 3 functionals agree on the sign. They span 0.05 eV, or 24% of r²SCAN+rVV10's value.", "in_r²SCAN+rVV10": {"geometry": {"about": "A bond here is a distance within 0.4 Å of the sum of two covalent radii, or 0.3 Å with H.", "binding": "No atom of it is within bonding distance of the surface, and it has no ordinary hydrogen bond.", "pair_that_comes_nearest_to_a_bond_ang": {"adsorbate O to surface Ru": 3.6}, "height_of_its_lowest_O_over_the_outermost_Ru_ang": 3.6, "its_most_changed_bonds_free_and_adsorbed_ang": {"N–O": [[1.179, 1.18]], "N–N": [[1.126, 1.126]]}, "largest_move_in_the_slab_but_for_H_ang": {"Ru": 0.0}, "shortest_distance_to_its_periodic_images_ang": 8.49}, "parts_of_the_energy_eV": {"straining_the_slab": 0.0, "straining_the_adsorbate": 0.0, "joining_the_two_in_those_shapes": -0.21}, "rVV10's_term_within_the_whole_eV": -0.15, "bader_charges_e": {"net_on_the_adsorbate's_atoms": -0.02}, "dipole_of_the_free_adsorbate_debye": 0.12, "work_function_clean_and_covered_eV": [5.08, 5.02], "d_band_centre_of_the_clean_site_from_the_fermi_level_eV": {"Ru": -1.82}, "vibrations": {"about": "Harmonic and unscaled. The slab is fixed. Modes against the surface are rough, and those under 100 cm⁻¹ aren't listed.", "free_per_cm": [2343, 1338, 617, 616], "adsorbed_per_cm": [2332, 1334, 610, 605], "change_of_zero_point_energy_on_adsorption_eV": 0.01}, "other_relaxed_structures": [{"binding": "It has become HN2O (with H from the slab, bonded to the surface's Ru). Within the slab 3 Ru–H bonds opened.", "energy_from_the_same_zero_eV": 0.24}], "structure": {"about": "In Å, from the slab's nearest atom, with z along the outward normal.", "cell_ang": [[10.788, 0.0, 0.0], [-5.394, 9.343, 0.0], [0.0, 0.0, 24.0]], "adsorbate": ["N 1.40 0.52 2.68", "N 0.82 -0.44 2.64", "O 0.20 -1.45 2.57"], "nearest_atoms_of_the_slab": ["H 0.00 0.00 0.00", "H 1.37 -2.34 0.01", "H 2.71 -0.01 0.01", "H -1.35 -2.35 0.01", "H 1.36 2.33 0.01", "Ru 0.01 -1.56 -1.02", "Ru 1.35 0.78 -1.02", "H -2.69 -0.01 0.01", "H 0.01 -4.67 0.01", "H 4.05 2.33 0.01"]}}, "as_the_other_functionals_relaxed_it": {"rev-vdW-DF2": {"lattice_longer_by_percent": 0.5, "distance_from_its_O_to_Ru_ang": 3.75}, "vdW-DF2": {"lattice_longer_by_percent": 3.6, "distance_from_its_O_to_Ru_ang": 3.78}}, "orbital_levels_from_the_vacuum_eV": {"about": "An empty level within 1.2 eV of the vacuum is left out.", "r²SCAN+rVV10": {"free_adsorbate": {"highest_filled": -8.64, "lowest_empty": -1.22}}}, "runs_below": "They are those on the slab with its adsorbate, and any that ran out of memory. The references' had like inputs, and are left out with their warnings. The first steps were stopped after six on purpose, which the DFT code can call a failure.", "run_times": ["relaxations with a learned potential, and not DFT (83 atoms): 19 s on one shared H100.", "search for poses with the learned potential PET-MAD-S 1.6.0 and D3 (83 atoms): 727 s on 16 vCPUs (Intel Xeon).", "r²SCAN+rVV10 first steps from several poses in the DFT code, 3 runs (83 atoms): 280 to 1,489 s each on 8 vCPUs (AMD EPYC, Intel Xeon).", "r²SCAN+rVV10 relaxation (83 atoms): 180 s on 8 vCPUs (AMD EPYC).", "r²SCAN+rVV10 forces at displaced structures, for vibrations, in the DFT code (83 atoms): 911 s on 8 vCPUs (AMD EPYC).", "r²SCAN+rVV10 single point, 2 runs (83 atoms): 318 to 871 s each on 8 vCPUs (AMD EPYC, Intel Xeon).", "rev-vdW-DF2 relaxation (83 atoms): 720 s on 8 vCPUs (Intel Xeon).", "rev-vdW-DF2 single point (83 atoms): 98 s on 8 vCPUs (AMD EPYC).", "vdW-DF2 relaxation (83 atoms): 218 s on 8 vCPUs (AMD EPYC).", "vdW-DF2 single point (83 atoms): 87 s on 8 vCPUs (AMD EPYC)."]}